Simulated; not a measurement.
{"formula": "La2Mg4RhCu", "space_group": "Amm2", "property": "plasma frequency and Fermi velocity", "method": {"name": "r²SCAN", "program": "The DFT code and BoltzTraP2 26.3.1", "known_error": "In our tests on 28 metals, its plasma frequencies missed the measured ones by 13% in the median and were mostly too high, most of all in the magnets Fe and FeSn, at 1.7 and 2.6 times the measured."}, "notes": ["BoltzTraP2 interpolated the bands from 1328 irreducible k-points. The sums over the Fermi surface are at 300 K, without spin–orbit coupling. The plasma frequency is Drude's, unscreened. All electrons are taken to have one mean free path λ, which isn't calculated. Correlations that make electrons heavier are left out."], "structure": {"cell": {"a": 8.22, "b": 4.409, "c": 10.252}, "sites": [["La", "2a", 0, 0, 0], ["La", "2b", 0.5, 0, 0.1098], ["Mg", "4c", 0.1944, 0, 0.7096], ["Mg", "4c", 0.3016, 0, 0.3962], ["Rh", "2a", 0, 0, 0.2579], ["Cu", "2b", 0.5, 0, 0.8238]], "relaxed_in": "r²SCAN", "starting_structure": "a calculated one from the Open Quantum Materials Database"}, "values": {"plasma_frequency_eV": 3.0, "rms_fermi_velocity_1e5_m_per_s": 3.99, "resistivity_times_mean_free_path_1e-16_ohm_m2": 23.3, "lowest_plasma_frequency_eV": 2.08, "highest_plasma_frequency_eV": 3.93, "resistivity_times_mean_free_path_along_best_axis_1e-16_ohm_m2": 14.3, "resistivity_times_mean_free_path_along_worst_axis_1e-16_ohm_m2": 41.3}, "ground_state": {"method": "r²SCAN", "program": "dft", "energy_above_hull_meV_per_atom": 0, "magnetic_order": "none"}, "notes_on_the_results": {"notes": ["The plasma frequency is 3.93 eV along b, 2.70 along a and 2.08 along c, with a root mean square of 3.00. On their own k-mesh, these sums have 0.50 states per eV and atom at the Fermi level.", "The resistivity times λ is 14.3 × 10⁻¹⁶ Ω m² along b, 28.8 along a and 41.3 along c, with a harmonic mean of 23.3."]}, "run_times": {"this_property": ["r²SCAN single point with band energies (8 atoms, 240 k-points, bands at 88 k-points): 37 s on 4 vCPUs (AMD EPYC).", "r²SCAN single point with band energies, 6 runs (8 atoms, 240 k-points): from 16 s (bands at 200 k-points) to 52 s (bands at 1,328 k-points) on 16 vCPUs (AMD EPYC), summing to 2.6 min.", "BoltzTraP2, band interpolation and Boltzmann transport, 4 runs (8 atoms, 5 bands): from 3 s (200 irreducible k-points) to 9 s (1,328 irreducible k-points) on 4 vCPUs (Intel Xeon), summing to 20 s.", "Together these used 45 vCPU-minutes."]}}